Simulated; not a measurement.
{"formula": "MnGeF4", "space_group": "Pmn2_1", "property": "refractive index and optical absorption", "method": {"name": "r²SCAN+U by independent particles, moved to HSE06's gap, without excitons, local fields, phonons or spin–orbit coupling", "program": "dft", "known_error": "We have no test on magnets, and in our tests on 54 other crystals with direct gaps over 1.2 eV, it missed the refractive index measured below the gap by 3% on average."}, "notes": ["In a magnet one shift for all transitions is crude, and those within an ion's own shell, which colour many such crystals, are missing.", "The onsets share the error of HSE06's gap. We have no test on such salts of divalent manganese, and in our tests on ten ionic halides without moments, to which it gave 4 to 6 eV, HSE06 was 1.1 to 2.6 eV narrower than the measured band gap.", "The remaining notes are on the crystal's structure and ground state.", "In our tests on five chlorides and bromides, the gap in r²SCAN with a U was up to 1.5 eV too narrow. We have tested no fluoride, whose gap may be several eV too narrow.", "r²SCAN+U can choose the wrong magnetic order, or give one to a crystal that really has none."], "caution": "Some of these results are doubtful; see the notes after them.", "structure": {"cell": {"a": 6.591, "b": 3.902, "c": 6.924}, "sites": [["Mn", "2a", 0, 0.0186, 0], ["Ge", "2a", 0, 0.5593, 0.4868], ["F", "2a", 0, 0.5205, 0.1002], ["F", "2a", 0, 0.7882, 0.7256], ["F", "4b", 0.2031, 0.8641, 0.3994]], "relaxed_in": "r²SCAN+U (U = 1.7 eV on Mn)", "starting_structure": "a calculated one from the Alexandria database"}, "values": {"refractive_index_at_long_wavelengths": 1.6, "electronic_permittivity": 2.57, "refractive_index_at_589_nm": 1.63, "refractive_index_at_589_nm_by_polarisation": {"along a": 1.64, "along b": 1.6, "along c": 1.64}, "birefringence_at_long_wavelengths": 0.031, "birefringence_at_589_nm": 0.037, "abbe_number": 37, "onset_of_direct_absorption_at_1_per_μm_eV": 5.73, "onset_above_band_gap_eV": 0.64, "onset_of_direct_absorption_at_10_per_μm_eV": 5.99, "direct_absorption_at_589_nm_per_μm": 0, "efficiency_of_an_ideal_solar_cell_0.5_μm_thick_by_direct_absorption_percent": 0.0}, "ground_state": {"method": "r²SCAN+U", "program": "dft", "energy_above_hull_meV_per_atom": 107, "magnetic_order": "antiferromagnetic"}, "notes_on_the_results": {"notes": ["Every transition is moved up by 0.90 eV, which makes the least direct gap 5.09 eV, as in HSE06. That is also its band gap.", "The transition across r²SCAN+U's least direct gap is weak: its Kane energy 2|p|²/m is 0.05 eV, as a mean over polarisations (0.03 along a, 0.11 along b and 0.00 along c). That is summed over the 2 transitions within about 0.03 eV of the lowest. The first transition at that point whose mean Kane energy is 1 eV or more lies 0.80 eV higher.", "Direct absorption that is under 1 per μm, but can still matter in a thick piece, begins at the least direct gap of 5.09 eV.", "Some polarisation reaches 1 per μm at 5.56 eV, and at 5.96 eV all of them do, a spread of 0.40 eV. By axis, it is first reached at 5.70 eV along a, 5.96 eV along b and 5.72 eV along c.", "Up to 12 eV, the mean ε₂, smoothed, has peaks of 2.8 at 7.7 eV and 2.1 at 10.4 eV.", "The order of its spins splits polarisations that the given structure makes alike, so the spread of the onsets is unsure, and the birefringence may owe something to that order.", "The remaining notes are on the crystal's structure and ground state.", "The crystal's relaxation moved far from the starting structure."]}, "run_times": {"this_property": ["HSE06 single point with band energies (24 atoms, 3×3×3 k-mesh, bands at 5 k-points, spin-polarised): 1.7 min on 16 vCPUs (AMD EPYC).", "r²SCAN+U single point with independent-particle optics, 2 runs (24 atoms, 5×5×5 k-mesh, spin-polarised): 60 s (1 k-point for the optics, 63 empty bands) and 22 min (95 empty bands) on 16 vCPUs (AMD EPYC).", "Together these used 6.7 vCPU-hours."]}}